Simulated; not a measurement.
{"material": "amorphous SiO₂/largely crystalline HfO₂ with an oxide layer of 75% Nd and 25% In", "family": "dipole layers between amorphous silica and largely crystalline hafnia", "design": {"dopant": "In", "codopant": "Nd", "share": 75}, "added_cations_1e14_per_cm2": {"In": 1.81, "Nd": 5.44}, "method": "Learned potentials made this structure. NEP89 quenched the two films, and PET-MAD relaxed them, and then, with every mass set to 25 u, melted the middle of the stack at 5000 K, held it at 3200 K for 4.5 ps, cooled it to 1400 K in 9 ps and then to 100 K, and relaxed it. r²SCAN in our DFT code at 500 eV (PAW, Γ point, dipole correction) then relaxed it for up to 12 steps, towards 0.12 eV/Å. Atoms tagged 0 stayed where the potentials put them, and those tagged 2 moved as one body. The undoped stacks' and crystalline oxides' values were calculated beforehand in our DFT code, with the same PAW files. A threshold shift is the vacuum step of a blank, which is the same stack with a layer of HfO₂, less this stack's. The learned potential is poor for open 4f shells, so it melted La in place of Nd, and only the DFT relaxation tells the two apart. There Nd is trivalent, with its 4f electrons held in the core, so their levels are left out of the gap.", "check_against_measurements": "This method missed its check: for six elements, differences between mean shifts were 0.32 V off, where 0.25 was allowed and predicting no change gives 0.44. That supports a large change's direction, and not its size. The other quantities are unchecked. No measured shift was compared for In. No measured shift was compared for Nd.", "limits": "There is no silicon channel, gate metal or fixed charge, and the layer was put at the interface by hand. The potentials have no explicit long-range electrostatics. PET-MAD's energies favour large dipoles more than r²SCAN's do, so it probably exaggerates differences between layers. The slab's free faces can set its gap. The melt's height is fixed by an assumed volume for each oxide, which the added thickness mostly repeats.", "note": "This is one small glass. Its step scatters from glass to glass by 0.6 to 1.2 V, depending on the layer, so only the mean of many is a prediction. A state's shares are as our DFT code divides it among the atoms, and another division would give other shares.", "caution": "Some of these results are doubtful; see the notes after them.", "zero_of_the_shifts": "The blank only adds HfO₂ to HfO₂, which should shift nothing, yet its vacuum step lies 0.26 ± 0.05 V from that of the stack with no layer, for an unknown cause. So the zero of these shifts is unsure by about that much, and those from the blank were mostly more negative than the measured ones.", "threshold_shift_of_all_cells_V": {"mean": -0.506, "standard_error": 0.07, "cells": 128, "mean_from_the_stack_with_no_layer": -0.242}, "r2SCAN": {"vacuum_step_hafnia_less_silica_eV": -1.206, "slab_gap_eV": 3.498, "highest_filled_state_shares": {"O": 0.95, "Si": 0.0, "Hf": 0.04, "Nd": 0.01, "In": 0.0}, "lowest_empty_state_shares": {"O": 0.57, "Si": 0.04, "Hf": 0.03, "Nd": 0.04, "In": 0.32}, "threshold_shift_V": -0.469, "largest_force_left_eV_per_angstrom": 0.044, "dopants": {"In": {"effective_coordination_number": 4.71, "oxygen_bond_angstrom": 2.127, "share_of_its_oxygens_on_Si": 0.56, "share_of_its_oxygens_on_Hf": 0.56}, "Nd": {"effective_coordination_number": 5.84, "oxygen_bond_angstrom": 2.413, "share_of_its_oxygens_on_Si": 0.36, "share_of_its_oxygens_on_Hf": 0.82}}, "Si_O_Si_bridges": 41, "oxygens_on_one_Si": 14, "O_O_bonds": 0}, "structure_from_the_learned_potentials": {"cell_angstrom": [10.5, 10.5, 29.0], "elements": "O O O Si O O O Si Si Si O O O O Si O O O O O O O O O O Si Si O O O Si Si O Si O O Si O O O Si Si Si O Si O O Si O O O O O O O O Si O Si O O Si Si O Si O Si Si O Si O O O Hf O O Hf O O Hf O O O Hf O O Hf Hf Hf O O Hf Hf O O O Hf Hf O O O O O O O Hf O Hf Hf Hf O O O O O O O Hf O O Hf O O Hf O Hf O O O Hf Hf O Hf O O O O O O O O Hf Hf O Nd O In O O In O Nd O Nd O O O Nd Nd O O O Nd O", "tags": "10011101101011011000001010011010111000100000101001110010001011000011011122122111111212222111221121222212211112121222111122112111111121211222212111111111111111111111", "positions_angstrom": [[8.36, 9.925, 12.05], [8.244, 7.063, 5.039], [1.873, 1.411, 6.858], [0.99, 2.257, 11.95], [3.427, 5.798, 12.364], [2.62, 6.206, 9.942], [1.326, 9.439, 7.127], [6.881, 5.538, 10.895], [9.863, 2.772, 9.456], [7.905, 9.722, 8.334], [9.612, 5.495, 15.163], [9.821, 8.393, 6.317], [1.13, 10.079, 14.173], [0.63, 2.759, 10.441], [4.308, 3.884, 6.247], [3.402, 9.544, 12.204], [6.053, 2.821, 9.418], [9.495, 9.501, 8.664], [7.973, 9.884, 5.123], [5.726, 4.216, 5.524], [7.394, 2.097, 5.391], [3.8, 10.243, 7.352], [8.721, 6.097, 17.714], [7.485, 3.846, 7.44], [7.429, 5.747, 9.371], [7.238, 3.66, 5.827], [0.405, 1.994, 6.607], [7.413, 8.386, 14.307], [7.09, 3.972, 11.412], [1.698, 5.361, 7.594], [0.923, 8.642, 13.411], [2.68, 9.256, 7.975], [3.859, 3.933, 10.42], [2.174, 9.812, 11.194], [9.49, 4.317, 9.235], [7.784, 0.582, 7.453], [1.443, 4.853, 6.063], [3.001, 4.612, 5.553], [2.15, 3.097, 12.769], [8.394, 4.509, 5.049], [8.338, 4.94, 8.298], [3.43, 1.327, 7.248], [1.965, 6.646, 8.533], [0.536, 7.417, 8.59], [6.928, 10.157, 11.272], [4.382, 4.26, 7.851], [9.771, 8.368, 13.657], [0.031, 8.687, 7.72], [7.431, 8.528, 7.296], [2.399, 9.631, 9.582], [0.997, 8.835, 11.781], [7.554, 6.43, 12.048], [0.649, 3.451, 5.97], [0.347, 5.81, 5.26], [7.076, 9.85, 9.687], [4.195, 2.248, 6.16], [9.213, 5.822, 5.575], [9.158, 5.789, 7.202], [7.072, 2.532, 10.632], [9.852, 1.128, 5.727], [5.325, 6.044, 10.74], [8.467, 9.419, 13.565], [8.248, 0.815, 5.899], [3.086, 7.684, 7.914], [8.273, 8.459, 5.88], [10.147, 2.132, 8.003], [3.78, 5.508, 10.826], [4.536, 3.253, 9.118], [3.798, 1.894, 8.72], [8.491, 5.222, 16.353], [10.167, 2.207, 12.842], [5.906, 9.191, 11.956], [9.118, 0.953, 21.686], [5.195, 9.79, 22.386], [6.074, 4.985, 18.162], [3.921, 2.647, 23.584], [5.394, 6.111, 22.074], [8.074, 1.692, 19.109], [9.515, 7.84, 21.098], [4.379, 4.281, 19.171], [10.029, 5.597, 19.893], [7.177, 6.79, 21.005], [5.88, 9.465, 20.218], [2.814, 7.673, 23.33], [6.455, 0.444, 17.297], [1.026, 4.323, 21.891], [5.288, 2.577, 22.044], [7.748, 0.911, 23.222], [0.357, 6.32, 21.874], [1.043, 7.609, 18.39], [5.474, 2.584, 19.887], [2.689, 0.82, 19.732], [2.574, 4.326, 23.193], [3.375, 9.628, 23.779], [8.894, 3.72, 21.431], [9.71, 0.381, 16.838], [10.456, 2.522, 22.15], [9.959, 1.128, 18.744], [5.994, 8.059, 22.875], [6.843, 5.898, 23.571], [3.78, 4.23, 21.548], [6.309, 4.296, 21.667], [4.596, 3.322, 14.31], [8.708, 9.432, 23.184], [1.12, 8.268, 22.421], [7.634, 9.646, 16.424], [0.966, 2.06, 15.561], [4.334, 9.773, 16.78], [1.213, 4.325, 19.598], [7.969, 7.532, 22.745], [2.285, 9.46, 20.172], [9.117, 2.58, 23.703], [1.82, 0.864, 11.63], [1.443, 2.656, 23.756], [1.545, 6.082, 23.635], [1.098, 0.664, 22.215], [0.451, 3.505, 17.926], [9.734, 7.528, 19.005], [1.891, 6.175, 20.574], [4.648, 6.169, 19.986], [10.206, 9.761, 21.622], [3.848, 7.7, 21.672], [10.06, 9.862, 19.628], [1.244, 0.128, 16.129], [6.132, 10.468, 23.961], [3.116, 4.517, 13.902], [3.986, 7.998, 18.067], [0.469, 2.282, 20.172], [4.242, 3.422, 17.233], [2.922, 7.636, 19.73], [6.214, 0.751, 19.334], [4.166, 6.026, 15.055], [7.88, 4.224, 23.069], [8.36, 8.651, 17.971], [6.411, 0.849, 21.657], [2.62, 5.173, 18.326], [4.676, 9.84, 14.76], [6.642, 2.663, 23.552], [9.273, 5.956, 23.081], [3.798, 0.851, 21.708], [3.999, 5.939, 23.593], [2.24, 2.957, 16.98], [2.674, 1.047, 23.354], [2.789, 2.891, 19.324], [4.749, 7.945, 13.382], [4.231, 0.421, 18.607], [5.415, 4.578, 16.015], [1.492, 0.91, 18.089], [6.524, 1.26, 11.496], [8.381, 6.531, 13.867], [2.462, 9.085, 16.407], [8.006, 4.121, 19.326], [3.156, 1.073, 16.067], [6.24, 7.419, 18.756], [8.536, 2.079, 10.104], [2.051, 4.431, 15.583], [7.13, 5.638, 15.465], [9.394, 2.35, 14.942], [2.174, 6.732, 16.393], [1.753, 7.46, 14.084], [8.404, 0.125, 14.64], [8.311, 3.666, 16.732], [3.664, 1.028, 13.655], [6.011, 8.522, 16.631]]}, "structure_after_r2SCAN": {"cell_angstrom": [10.5, 10.5, 29.0], "elements": "O O O Si O O O Si Si Si O O O O Si O O O O O O O O O O Si Si O O O Si Si O Si O O Si O O O Si Si Si O Si O O Si O O O O O O O O Si O Si O O Si Si O Si O Si Si O Si O O O Hf O O Hf O O Hf O O O Hf O O Hf Hf Hf O O Hf Hf O O O Hf Hf O O O O O O O Hf O Hf Hf Hf O O O O O O O Hf O O Hf O O Hf O Hf O O O Hf Hf O Hf O O O O O O O O Hf Hf O Nd O In O O In O Nd O Nd O O O Nd Nd O O O Nd O", "tags": "10011101101011011000001010011010111000100000101001110010001011000011011122122111111212222111221121222212211112121222111122112111111121211222212111111111111111111111", "positions_angstrom": [[8.331, 9.771, 11.916], [8.244, 7.063, 5.039], [1.873, 1.411, 6.858], [0.845, 2.092, 11.929], [3.424, 5.723, 12.341], [2.608, 6.187, 9.934], [1.326, 9.439, 7.127], [6.85, 5.52, 10.835], [9.837, 2.758, 9.446], [7.905, 9.722, 8.334], [9.522, 5.35, 15.19], [9.821, 8.393, 6.317], [1.019, 9.769, 14.034], [0.595, 2.672, 10.43], [4.308, 3.884, 6.247], [3.302, 9.379, 12.18], [6.05, 2.78, 9.375], [9.495, 9.501, 8.664], [7.973, 9.884, 5.123], [5.726, 4.216, 5.524], [7.394, 2.097, 5.391], [3.8, 10.243, 7.352], [8.38, 5.692, 17.634], [7.485, 3.846, 7.44], [7.392, 5.748, 9.32], [7.238, 3.66, 5.827], [0.405, 1.994, 6.607], [7.262, 8.118, 14.161], [7.03, 3.954, 11.36], [1.698, 5.361, 7.594], [0.781, 8.332, 13.29], [2.68, 9.256, 7.975], [3.868, 3.91, 10.409], [2.069, 9.641, 11.18], [9.476, 4.313, 9.251], [7.784, 0.582, 7.453], [1.443, 4.853, 6.063], [3.001, 4.612, 5.553], [2.043, 2.901, 12.694], [8.394, 4.509, 5.049], [8.338, 4.94, 8.298], [3.43, 1.327, 7.248], [1.965, 6.646, 8.533], [0.536, 7.417, 8.59], [6.878, 10.117, 11.225], [4.382, 4.26, 7.851], [9.615, 8.13, 13.512], [0.031, 8.687, 7.72], [7.431, 8.528, 7.296], [2.364, 9.598, 9.574], [0.942, 8.556, 11.668], [7.569, 6.402, 11.956], [0.649, 3.451, 5.97], [0.347, 5.81, 5.26], [7.004, 9.84, 9.634], [4.195, 2.248, 6.16], [9.213, 5.822, 5.575], [9.158, 5.789, 7.202], [7.051, 2.499, 10.604], [9.852, 1.128, 5.727], [5.3, 6.051, 10.7], [8.309, 9.173, 13.402], [8.248, 0.815, 5.899], [3.086, 7.684, 7.914], [8.273, 8.459, 5.88], [10.147, 2.132, 8.003], [3.773, 5.482, 10.8], [4.542, 3.243, 9.105], [3.798, 1.894, 8.72], [8.31, 4.898, 16.209], [10.002, 2.093, 12.784], [5.86, 9.17, 11.937], [8.872, 0.526, 21.465], [4.948, 9.363, 22.166], [5.878, 4.614, 17.992], [3.674, 2.22, 23.363], [5.147, 5.684, 21.853], [7.852, 1.364, 18.876], [9.279, 7.416, 20.878], [4.165, 3.871, 18.972], [9.792, 5.166, 19.679], [6.942, 6.353, 20.767], [5.712, 9.021, 19.97], [2.568, 7.246, 23.11], [6.218, 0.026, 17.118], [0.78, 3.896, 21.67], [5.041, 2.15, 21.823], [7.502, 0.484, 23.001], [0.11, 5.893, 21.653], [0.803, 7.171, 18.166], [5.251, 2.175, 19.68], [2.448, 0.409, 19.554], [2.328, 3.899, 22.972], [3.129, 9.201, 23.558], [8.649, 3.292, 21.212], [9.534, 0.061, 16.617], [10.209, 2.094, 21.93], [9.728, 0.744, 18.543], [5.747, 7.632, 22.655], [6.596, 5.471, 23.35], [3.534, 3.804, 21.327], [6.062, 3.869, 21.446], [4.436, 3.038, 14.162], [8.462, 9.005, 22.963], [0.873, 7.841, 22.2], [7.379, 9.238, 16.2], [0.886, 1.686, 15.347], [4.16, 9.401, 16.651], [0.974, 3.904, 19.389], [7.723, 7.105, 22.524], [2.038, 9.034, 19.96], [8.87, 2.153, 23.483], [1.612, 0.651, 11.655], [1.197, 2.229, 23.535], [1.298, 5.655, 23.414], [0.852, 0.238, 21.995], [0.203, 3.065, 17.72], [9.497, 7.132, 18.796], [1.652, 5.751, 20.369], [4.409, 5.763, 19.772], [9.959, 9.334, 21.402], [3.601, 7.274, 21.452], [9.784, 9.46, 19.411], [1.085, -0.238, 16.01], [5.885, 10.04, 23.741], [3.022, 4.323, 13.772], [3.766, 7.561, 17.87], [0.261, 1.858, 19.97], [4.071, 3.066, 17.042], [2.683, 7.207, 19.519], [6.011, 0.352, 19.141], [4.034, 5.775, 14.988], [7.634, 3.797, 22.848], [8.16, 8.236, 17.699], [6.165, 0.422, 21.436], [2.376, 4.742, 18.107], [4.577, 9.625, 14.663], [6.395, 2.236, 23.331], [9.026, 5.53, 22.86], [3.551, 0.424, 21.487], [3.753, 5.512, 23.372], [2.057, 2.65, 16.781], [2.427, 0.62, 23.134], [2.567, 2.48, 19.098], [4.721, 7.834, 13.292], [4.024, 0.006, 18.48], [5.27, 4.258, 15.861], [1.252, 0.48, 17.945], [6.537, 1.226, 11.476], [8.34, 6.277, 13.785], [2.311, 8.72, 16.192], [7.791, 3.747, 19.122], [2.986, 0.716, 16.003], [6.003, 7.005, 18.557], [8.509, 2.061, 10.066], [1.908, 4.142, 15.406], [7.004, 5.293, 15.247], [9.241, 1.936, 14.894], [2.043, 6.397, 16.231], [1.506, 7.094, 13.978], [8.167, -0.136, 14.485], [8.145, 3.32, 16.498], [3.374, 0.802, 13.672], [5.784, 8.094, 16.434]]}, "notes_on_the_results": {"known_limit": "Where our DFT code holds a lanthanide's 4f shell in the core, it uses pslibrary's PAW files with an added f projector. That projector was set by agreement with VASP, so a repeat in VASP isn't wholly independent. "}, "run_times": ["melt and quench of 2 cells with the learned potential PET-MAD, 64 runs (164 atoms): 2,383 to 6,488 s each on 4 vCPUs (AMD EPYC, Intel Xeon).", "r²SCAN relaxation in our DFT code, 128 runs (164 atoms): 178 to 1,226 s each on 16 vCPUs (AMD EPYC, Intel Xeon).", "HSE06 single point in our DFT code, 4 runs (164 atoms): 500 to 1,017 s each on 16 vCPUs (AMD EPYC, Intel Xeon)."]}